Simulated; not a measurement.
{"formula": "TaAsPCl13", "space_group": "Cmc2_1", "property": "relaxed structure and formation energy", "method": {"name": "r²SCAN+rVV10", "program": "dft", "known_error": "On crystals of molecules or chains in our tests, it missed measured formation enthalpies by 0.07 eV per atom and volumes by 3% on average. Its competing phases and elements may have used any of our builds. Put on one zero, their energies agreed within 0.13 meV per atom in nine of ten, but about one magnetic run in fifty ended in another state."}, "notes": ["A learned potential took the relaxation's first steps, and DFT finished it. No distortion of lower symmetry was looked for, except any that an order of spins or orbitals brings, so the crystal may be unstable against one.", "The values with spin–orbit coupling rest on a further run, with no atom moved. All the others leave it out.", "The hull is built from a list of measured and predicted phases of these elements, in the same method. Most of those were relaxed by a learned potential and then loosely by DFT, which in a few left the potential's cell as it was.", "In our tests the cohesive energies of 22 transition metals missed by 0.4 eV per atom on average, and a compound carries its elements' errors in proportion.", "The cohesive energy is relative to free atoms, and not to free molecules.", "A label such as Cl1 counts that element's sites, in the structure's order.", "The formation energy is relative to bcc Ta, grey As, black P (measured enthalpies usually start from red P or else from white P, which lies higher) and Cl₂ molecules.", "Our list of phases has no other structure of this formula, so none was compared.", "In a crystal of molecules, the gap in r²SCAN+rVV10 was typically 35 to 45% narrower than by G₀W₀ in our tests."], "values": {"formation_energy_eV_per_atom": -1.19, "energy_above_hull_meV_per_atom": 6, "cohesive_energy_eV_per_atom": 3.19, "band_gap_eV": 3.19, "gap_is_direct": true, "least_direct_gap_eV": 3.19, "density_g_per_cm3": 2.8, "volume_Å3_per_atom": 27.74, "magnetic_order": "none", "formation_energy_with_spin_orbit_eV_per_atom": -1.189, "band_gap_with_spin_orbit_eV": 3.11, "least_direct_gap_with_spin_orbit_eV": 3.11, "dimensions_of_bonding": 0, "is_polar": true, "nearest_neighbours_Å": {"P–Cl": 1.95, "As–Cl": 2.19, "Ta–Cl": 2.34}, "neighbours": {"Ta": "6 Cl at 2.34 to 2.38 Å [TaCl₆ octahedron]", "As": "3 Cl (2 at 2.19 and 1 at 2.21 Å) [AsCl₃ trigonal pyramid]", "P": "4 Cl at 1.95 Å", "Cl1, Cl4, Cl8 and Cl9": "1 Ta at 2.34 to 2.38 Å", "Cl2, Cl3 and Cl6": "1 P at 1.95 Å", "Cl5 and Cl7": "1 As at 2.19 to 2.21 Å"}, "lowest_mixture_of_other_formulas": [{"formula": "TaPCl10", "space_group": "P-1", "share_of_atoms": 0.75, "formation_energy_eV_per_atom": -1.293, "structure_is_from": "the Materials Project"}, {"formula": "AsCl3", "space_group": "P2_12_12_1", "share_of_atoms": 0.25, "formation_energy_eV_per_atom": -0.905, "structure_is_from": "the Materials Project"}], "energy_above_that_mixture_meV_per_atom": 6}, "structure": {"cell": {"a": 9.91, "b": 15.746, "c": 11.375}, "sites": [["Ta", "4a", 0, 0.2114, 0], ["As", "4a", 0, 0.4561, 0.1477], ["P", "4a", 0, 0.1339, 0.4651], ["Cl", "4a", 0, 0.0913, 0.124], ["Cl", "4a", 0, 0.1326, 0.6361], ["Cl", "4a", 0, 0.2513, 0.4116], ["Cl", "4a", 0, 0.3327, 0.8801], ["Cl", "4a", 0, 0.4446, 0.3413], ["Cl", "8b", 0.1606, 0.0766, 0.4061], ["Cl", "8b", 0.1678, 0.454, 0.6328], ["Cl", "8b", 0.1687, 0.1493, 0.8841], ["Cl", "8b", 0.1689, 0.2739, 0.1209]], "relaxed_in": "r²SCAN+rVV10", "before_relaxation": {"source": "a measured one from the Crystallography Open Database", "space_group": "Cmc2_1", "cell": {"a": 10.09, "b": 16.1, "c": 11.67}, "sites": [["Ta", "4a", 0, 0.205, 0], ["As", "4a", 0, 0.4593, 0.1515], ["P", "4a", 0, 0.1452, 0.4634], ["Cl", "4a", 0, 0.083, 0.1143], ["Cl", "4a", 0, 0.1389, 0.6288], ["Cl", "4a", 0, 0.2576, 0.4204], ["Cl", "4a", 0, 0.3236, 0.8947], ["Cl", "4a", 0, 0.4483, 0.3354], ["Cl", "8b", 0.151, 0.0867, 0.4074], ["Cl", "8b", 0.1635, 0.462, 0.6354], ["Cl", "8b", 0.1647, 0.1427, 0.8898], ["Cl", "8b", 0.1652, 0.2652, 0.12]]}}, "measured": ["Measured at an unlisted temperature: a = 10.090 Å, b = 16.100 Å and c = 11.670 Å (Preiss and Reich, Kristall und Technik 6, 375, 1971; COD 1538493). The relaxed volume is 6.4% smaller. In the measured cell, the relaxed fractional coordinates put every atom within 0.22 Å of its measured place. One As atom's 3 nearest Cl in the measured crystal lie at a mean of 2.11 Å, and in the relaxed one the same atoms lie at a mean of 2.20 Å. One P atom's 4 nearest Cl in the measured crystal lie at a mean of 1.91 Å, and in the relaxed one the same atoms lie at a mean of 1.95 Å. Either the calculation or the measurement may be at fault, since published coordinates are often much less sure than the cell."], "notes_on_the_results": {"notes": ["Its volume ends 6% smaller than in the measured structure from which it began. The calculation leaves out thermal and zero-point expansion.", "The strongest bonds, judged by their lengths, form separate TaCl₆, PCl₄ and AsCl₃ groups, and the shortest contact between those is Cl–Cl at 3.15 Å.", "The relaxed crystal is itself among the listed phases, one from the Materials Project, and the Materials Project or the COD lists a sample in its space group.", "No moments survive from a start with parallel spins.", "The band gap is direct, at a point near k = (0.2, 1, 0). The conduction bands are as low at the zone-boundary point k = (0, 1, 0), to within 0.01 eV. Here k is in the reciprocal axes of the conventional cell."]}, "run_times": {"relaxation_and_ground_state": ["The learned potential PET-MAD, first guess at the structure, which DFT may not use (32 atoms): 10 s on 4 vCPUs (Intel Xeon).", "r²SCAN+rVV10 single point (32 atoms, 16 k-points, spin-polarised): 17 s on 16 vCPUs (AMD EPYC).", "r²SCAN+rVV10 single point (32 atoms, 8 k-points): 36 s on 4 vCPUs (Intel Xeon).", "r²SCAN+rVV10 relaxation, 2 runs (32 atoms): 21 s (48 k-points, 2 steps) and 28 s (16 k-points, 8 steps) on 16 vCPUs (AMD EPYC).", "r²SCAN+rVV10 single point with band energies, 2 runs (32 atoms, 16 k-points): 29 s (bands at 21 k-points) and 38 s (bands at 37 k-points) on 16 vCPUs (AMD EPYC).", "r²SCAN+rVV10+SOC single point with band energies (32 atoms, 8 k-points, bands at 11 k-points): 31 s on 16 vCPUs (AMD EPYC).", "Together these used 47 vCPU-minutes."]}}